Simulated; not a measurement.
{"formula": "SrZr(PO4)2", "space_group": "P-1", "property": "point defect", "of": {"defect": "Mn on Zr's site"}, "method": {"name": "HSE06 supercell at one k-point, with the atoms held where r²SCAN left them after a search in PBEsol, and corrected for its size", "program": "VASP 6.6.1, with our DFT code for the band gap and the permittivities, and pydefect 0.10.1 for the correction", "known_error": "Twelve levels of V to Ni in five semiconductors, none an oxide or halide, lay 0.2 eV too near the valence band on average and up to 0.75."}, "notes": ["Charges from +3 to −3 were calculated, in a supercell of 96 atoms whose images lie 10.8 Å apart. There, at one mean-value k-point, away from Γ, VASP relaxed 43 defect structures with PBEsol, and then, with r²SCAN, the best at each charge that the defect held. A relaxation stops, often at its first step in the second functional, once it is predicted to gain under 4 meV more in the first or 8 meV in the second, and that gain is counted. One that runs out of steps may have up to 50 meV left. The size correction (after Kumagai and Oba) uses a static permittivity of 8.6 to 11.8 by axis.", "Only the nearest neighbours are listed, so longer bonds may be left out.", "The remaining notes are on the crystal's structure and ground state.", "The gap in r²SCAN is typically 20 to 30% too narrow, by our tests."], "caution": "Some of these results are doubtful; see the notes after them.", "structure": {"cell": {"a": 5.143, "b": 7.753, "c": 7.911, "alpha": 92.6, "beta": 95.97, "gamma": 90.35}, "sites": [["Sr", "2i", 0.1988, 0.0241, 0.2705], ["Zr", "2i", 0.1614, 0.5268, 0.2224], ["P", "2i", 0.2847, 0.2492, 0.872], ["P", "2i", 0.2995, 0.7098, 0.6251], ["O", "2i", 0.0617, 0.6858, 0.7281], ["O", "2i", 0.0878, 0.2574, 0.7091], ["O", "2i", 0.192, 0.4175, 0.9663], ["O", "2i", 0.2387, 0.0872, 0.961], ["O", "2i", 0.2697, 0.5803, 0.4732], ["O", "2i", 0.3105, 0.8971, 0.5778], ["O", "2i", 0.4301, 0.7266, 0.1679], ["O", "2i", 0.4518, 0.3335, 0.2594]], "relaxed_in": "r²SCAN", "starting_structure": "a calculated one from the Materials Project"}, "values": {"host_band_gap_eV": 6.1, "stable_charges": [0, -1, -2], "further_charges_may_be_stable": true, "transition_levels": [{"charges": "0/-1", "above_valence_band_eV": 1.93, "below_conduction_band_eV": 4.17}, {"charges": "-1/-2", "above_valence_band_eV": 3.26, "below_conduction_band_eV": 2.83}]}, "ground_state": {"method": "r²SCAN", "program": "our DFT code", "energy_above_hull_meV_per_atom": 5, "magnetic_order": "none"}, "notes_on_the_results": {"notes": ["VASP then ran HSE06 on six of the defect's structures and on the perfect cell, with the atoms held. Those are the states that were stable in r²SCAN or might become so, with any other spin that lay lowest in PBEsol but that neither of the two could hold, and the hybrid hasn't tested any other charge. The valence-band top is the perfect cell's highest level, moved by r²SCAN's step from its k-point to the true top, and the gap of 6.1 eV is HSE06's by our DFT code.", "As the Fermi level rises through the gap, the defect's charge goes from 0 to −1, then −2. (0/−1) lies 1.93 eV above the valence-band top and 4.17 eV below the conduction-band bottom. (−1/−2) lies 3.26 eV above the valence-band top and 2.83 eV below the conduction-band bottom. No positive state was found to be stable in the gap.", "Counting from the valence-band top, the study from r²SCAN's energies, in the same gap, has (0/−1) at 2.63 eV; (−1/−2) at 3.61 eV.", "At a charge of 0, with three unpaired electrons and 95% of the atoms' spin on one Mn, it has 6 O at 1.83 to 2.00 Å, where Zr had 7 O at 2.03 to 2.29 Å (of which 1 O is now 3.17 Å away), and lies 0.3 Å off the site. At a charge of −1, with four unpaired electrons and 96% of the atoms' spin on one Mn, it has 6 O at 1.86 to 2.27 Å, where Zr had 7 O at 2.03 to 2.29 Å (of which 1 O is now 3.10 Å away), and lies 0.3 Å off the site. At a charge of −2, with five unpaired electrons and 97% of the atoms' spin on one Mn, it has 6 O at 2.03 to 2.37 Å, where Zr had 7 O at 2.03 to 2.29 Å (of which 1 O is now 2.65 Å away).", "At a charge of −3 the run of a structure that isn't among the stable ones in r²SCAN didn't finish soundly, and is left out.", "At a charge of −1, −2 and −3 at least one starting structure didn't settle, or rearranged the whole cell, and is left out. Where Mn has a partly filled d or f shell, its levels are less sure, since its structures and spins come from semilocal functionals, and a hybrid too can misplace such a shell. At a charge of +3 a state with four unpaired electrons lay lowest in PBEsol, but had some of its charge in a band. So the one that was kept, with no unpaired electrons, may be an excited state, and that charge more stable than it seems.", "These further numbers aren't settled. Another state at a charge of +3 isn't counted, since a carrier is held only weakly or loosely, and a distortion that wasn't calculated might trap it. If it is counted, then by HSE06's own states, at +3, 0, −1 and −2, the uncounted state at a charge of +3 misses being stable by 0.29 eV. The energy of so spread a hole depends on the cell. At its one k-point, the perfect crystal's highest filled level lies 0.07 eV below the valence-band top, and the hole gains up to 0.10 eV by exchange with itself.", "HSE06 often makes so wide a gap too narrow, by a few tenths of an eV or, in the widest, by over 2 eV, so levels may lie further from one edge or both than is given, and one just inside the true gap may be missed."]}, "run_times": {"this_property": ["Our DFT code, r²SCAN single point (24 atoms, 36 k-points): 18 s on 4 vCPUs (Intel Xeon).", "Our DFT code, HSE06 single point with band energies (24 atoms, 16 k-points, bands at 2 k-points): 95 s on 16 vCPUs (AMD EPYC).", "Our DFT code, r²SCAN single point with band energies (24 atoms, 64 k-points, bands at 4 k-points): 11 s on 16 vCPUs (AMD EPYC).", "Our DFT code, r²SCAN DFPT Γ-point phonons, permittivity and Born charges with their ground state (24 atoms, 36 k-points, further k-points of its own for the field's response): 63 s on 16 vCPUs (AMD EPYC).", "pydefect, finite-size charge corrections, 46 runs: 2 to 4 s each on 4 vCPUs, summing to 1.9 min.", "Its runs, timed or not, include those on the perfect crystal, and the semilocal search for the defect's structures."]}}